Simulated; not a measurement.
{"formula": "NaPtF6", "space_group": "R-3", "property": "magnetic ordering temperature, exchange couplings and magnons", "method": {"name": "r²SCAN linear response, with a classical Monte Carlo", "program": "The DFT code and UppASD 6.0.2"}, "notes": ["These values belong to the calculated collinear order, which may well not be the real one, and another order would have others.", "The spins are turned slightly, with all the electrons free to relax, and the energy is mapped on E = −Σ J e·e over pairs of unit vectors, so a positive J favours parallel spins.", "The Curie–Weiss temperature is much rougher than an ordering temperature, and can have the wrong sign where couplings compete.", "A coupling's neighbours are the number of such pairs that an atom of its first site has, on average.", "The values leave out spin–orbit coupling.", "The remaining notes are on the crystal's structure and ground state.", "The ground state's two gaps alone don't show whether spin–orbit coupling has inverted the bands.", "Without a U, r²SCAN can turn an insulating oxide or halide with moments into a metal.", "The magnetic orders were compared without spin–orbit coupling, which is strong on Pt, and can change which is lowest.", "r²SCAN can give a metal moments that are too large, or that the real one lacks, and can choose the wrong order."], "caution": "Some of these results are doubtful; see the notes after them.", "values": {"curie_temperature_K": 28, "mean_field_temperature_K": 36, "curie_weiss_temperature_K": 36, "model_keeps_the_order": true, "magnon_bandwidth_meV": 25, "spin_wave_stiffness_meV_Å2": 88, "exchange_stiffness_pJ_per_m": 0.31, "mean_spins_with_what_they_induce_μB": {"Pt": 1.0}, "chief_couplings": [{"pair": "Pt–Pt", "distance_Å": 5.18, "neighbours": 6, "J_meV": 0.79}, {"pair": "Pt–Pt", "distance_Å": 5.74, "neighbours": 6, "J_meV": 0.8}, {"pair": "Pt–Pt", "distance_Å": 7.73, "neighbours": 6, "J_meV": -0.02}, {"pair": "Pt–Pt", "distance_Å": 9.31, "neighbours": 12, "J_meV": -0.01}]}, "structure": {"cell": {"a": 5.179, "c": 14.702}, "sites": [["Na", "3a", 0, 0, 0], ["Pt", "3b", 0, 0, 0.5], ["F", "18f", -0.0067, 0.293, 0.5757]], "relaxed_in": "r²SCAN", "starting_structure": "a calculated one, made by putting other elements into a structure from the Materials Project or the Crystallography Open Database and relaxing it with the learned potential PET-OMat"}, "ground_state": {"method": "r²SCAN", "program": "dft", "energy_above_hull_meV_per_atom": 0, "magnetic_order": "ferromagnetic", "kind_of_order_is_decided_in_this_method": false}, "notes_on_the_results": {"notes": ["An oxide or a halide without a gap is often a false metal, whose couplings can be far from the real crystal's.", "In this calculation it is a metal.", "All of one atom's couplings add up to: Pt +9.29 meV. The model fades them out between 12 and 24 Å, and each sum is of the faded ones, though the chief couplings are given whole.", "In the model this order is stable against every small turn, so no spiral, canting or other order lies lower.", "Moments this small change their size as they turn, which the model leaves out, so the temperatures may be wrong by a factor of two or more.", "The magnons are from linear spin-wave theory without anisotropy. Their stiffness is the geometric mean of three principal values that run from 81 to 100 meV Å². The higher magnons would be broadened by the electrons' spin flips. The model holds these small moments at a fixed size, so its magnons may be far off.", "The response is on a k-mesh of 800 points, with a smearing of 0.1 eV.", "A metal's distant couplings converge slowly. In our test on 142 metals of up to 16 atoms, by the force theorem, a k-mesh 1.5 times as fine, with the couplings faded out by 36 Å, changed the mean-field temperature by a median 1%. It changed those stiffnesses and magnon speeds that we would give as values by a median 3%, and one in ten by over 14%, and it reversed the order's stability against small turns in 9 of the metals.", "The remaining notes are on the crystal's structure and ground state.", "The magnetic order is undecided, since the lowest states are too close to rank with confidence.", "The Pt ions lie on a symmetry axis and, by a rough count from the net moment, may have their d level partly filled. Uniform strains that split it led to no clearly lower state, but no run started from a Jahn–Teller distortion that alternates from ion to ion. So r²SCAN could have missed a gap that needs such a distortion, or an order of the orbitals or charges.", "Spin–orbit coupling takes the ground state's largest spin moment from 0.39 to 0.21 μB."]}, "run_times": {"this_property": ["r²SCAN single point (8 atoms, 162 k-points, spin-polarised, light settings): 14 s on 4 vCPUs (Intel Xeon).", "r²SCAN single point with exchange couplings (8 atoms, 800 k-points, spin-polarised): 6.0 min on 4 vCPUs (Intel Xeon).", "UppASD, classical Heisenberg Monte Carlo temperature scan with the model's ground state and spin waves (1 spin and 268 couplings per cell, supercells of some thousands of spins): 2.3 min on 2 vCPUs (AMD EPYC).", "Together these used 30 vCPU-minutes."]}}